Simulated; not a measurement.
{"fragment": "SiH3SiH2", "formula": "Si2H5", "covered_by": "I*, 7 in the cell, or 5.6 a nm²", "face": "tetragonal MoSi₂(112)", "about": "Part of a network of reactions for the thermal atomic layer deposition of MoSi2 on itself. The slab was cut from the crystal at rev-vdW-DF2's lattice (a = 3.215, c = 7.867 Å), and is 8.3 Å thick, with its lowest 57% of atoms held and Si outermost. In rev-vdW-DF2 it had the lowest surface energy of 19 endings of 9 low-index faces that aren't polar, each in its smallest cell, at chemical potentials midway between those of the film's equilibria with its two neighbouring solids. In rev-vdW-DF2's tests of this slab with Cl, CO and an adatom, a finer k-mesh than the energies' moved an energy of adsorption by up to 0.02 eV (1.8%), a wider cell (where the site was the same) by 0.03 eV (2.3%), and more held layers by 0.09 eV (7.4%), where the percentages are of those energies' mean size. Its outer atoms shift off their symmetric places, in patterns that lie within 0.02 eV a cell of one another. The film is taken to be this form of the crystal, though it may grow in another, or be amorphous.", "method": "Plane-wave PAW DFT in our DFT code. rev-vdW-DF2 made the structures and vibrations, from starts that learned potentials proposed, and r²SCAN+rVV10, optB88-vdW and RPBE are single points on those structures. optB88-vdW is close kin to rev-vdW-DF2, so their agreement shows little. RPBE has no dispersion, so it binds large fragments too weakly, to the slab and to each other. A star marks what is adsorbed. Energies are electronic, with no zero-point energy unless they say so. PET-MAD ran with D3 dispersion. The slab is Mo24Si60, with its lowest 48 atoms held, in a cell of 1.24 nm² by 27.5 Å, with a dipole correction. Its k-mesh is 2×2 shifted for structures and 3×3 for energies, which are extrapolated from a Gaussian smearing of 0.2 eV. Each energy had a search for lower electronic states. rev-vdW-DF2's also tested for a magnet, and the other methods have spin only where it found one. In a bond or a structure the slab's atoms are marked (s) and the layer's (l), and z is from the slab's highest atom under the layer alone. Atoms count as bonded within 1.22 times the sum of their covalent radii plus 0.1 Å, and hollows of different stacking aren't told apart. Wavenumbers are with the slab held still, so by the reduced mass the stretch of a bond to one of its atoms is too low, by up to about half where that atom is much the lighter. The layer is held still too, so the stretch of a heavy atom's bond to one of its light atoms can be several times too low. The layer's copies are spectators, and whatever the equation names is added to them. Every structure has that same count, which stay whole on the slab but are arranged anew, and its energy is taken against the layer alone, as its own search arranged it, which needn't be the lowest way. What is added can squeeze the spectators into the rest of a small cell, which can cost more than on a wide face at this coverage. Only a metal atom that is added, bare or in a complex, may bond to spectators, and not if one of its ligands is their like. Any other bond to one counts as another species, and so as another step. Whether such a layer would form, or last at a process's temperature, isn't tested here.", "the_layer_alone_in_rev-vdW-DF2": {"copies_by_their_bonds": {"I to 1 Si": 6, "I to 1 Mo and 2 Si": 1}, "it_rebuilds_the_face": "It moves atoms of the slab by up to about 1.0 Å."}, "known_errors": ["Against 9 binding energies of H, O and small molecules on Ru, Rh and Ir, derived from measurements, the mean absolute error was 0.33 eV (29% of the mean size) in rev-vdW-DF2, 0.49 (43%) in r²SCAN+rVV10, 0.33 (29%) in optB88-vdW and 0.29 (25%) in RPBE. In rev-vdW-DF2, all of them were too strong. RPBE's error is mostly that of NH₃ and two alkanes, which it binds too weakly or not at all. In rev-vdW-DF2, 7 differences between them of over 0.2 eV (0.61 on average) were 25% off, and 100% had the right sign. So rev-vdW-DF2 missed our pass mark (0.2 eV and 25%, with differences under 50% off and 85% right in sign). Trends between faces are barely tested. No measured case had a halogen, a precursor or a large ligand, or was on Mo or a compound.", "That check is of clean faces. Among spectators only two values were checked, water's binding among O on Ru and CO's barrier to burning among O on Rh (with 0.44 of a layer, against the measured 0.5), and the mean absolute error was 0.18 eV (20% of the mean size) in rev-vdW-DF2, 0.33 (37%) in r²SCAN+rVV10, 0.18 (21%) in optB88-vdW and 0.27 (30%) in RPBE. These are too few for a pass.", "A lower arrangement may exist. A fragment that is no step's reactant has seldom had such a start.", "Of 161 random states and tops on covered faces, a search twice as long from another seed found one lower by over 0.1 eV for 29 (18%), by 1.12 eV at most, and only a higher one for 25. It found one for 1 of the 2 that had none.", "In 14 random cases with no spin in the narrower cells, VASP's r²SCAN+rVV10 gave the saddles' heights over their two ends within 0.008 eV of this program's on average (1.0% of their mean size), and 0.04 eV at worst."], "search": "The learned potential PET-MAD relaxed 124 starts, and then 64 changes to the lowest. Some were set aside, as it bonded to a spectator (24 starts); one of the slab's atoms left its site (13 starts); a spectator rose out of contact with the slab (5 starts); it broke up (3 starts). Another learned potential relaxed the lowest again. DFT relaxed 4 of the proposed structures.", "reaction": "2 SiH4(g) → SiH3SiH2* + 1.5 H2(g)", "its_energy_eV": {"covered": {"rev-vdW-DF2": -0.09, "r²SCAN+rVV10": -0.26, "optB88-vdW": -0.06, "RPBE": 1.17, "range": "1.43 eV, 362% of their mean size (0.20 eV without RPBE)", "signs": "differ, but only by RPBE's"}, "clean": {"rev-vdW-DF2": -0.91, "r²SCAN+rVV10": -0.96, "optB88-vdW": -0.94, "RPBE": -0.37}}, "rise_from_the_clean_face_eV": {"rev-vdW-DF2": 0.82, "r²SCAN+rVV10": 0.7, "optB88-vdW": 0.87, "RPBE": 1.54, "range": "0.84 eV, 85% of their mean size (0.17 eV without RPBE)", "signs": "agree"}, "in_rev-vdW-DF2": {"bonded": "Si to 1 Si", "bonded_on_the_clean_face": "Si to 1 Si", "bonds_to_the_slab_Å": {"Si1–Si(s)": [2.39]}, "own_bonds_Å": {"Si1–H2": 1.5, "Si1–H3": 1.5, "Si1–Si4": 2.35, "Si4–H5": 1.5, "Si4–H6": 1.49, "Si4–H7": 1.49}, "bader_charge_e": 0.02, "bader_charges_e": {"Si1": 1.26, "H2": -0.64, "H3": -0.64, "Si4": 1.97, "H5": -0.64, "H6": -0.65, "H7": -0.65}, "work_function_eV": {"the_layer_alone": 5.22, "with_it": 4.89}, "wavenumbers_cm-1": "50 79 118 130 205 233 381 425 475 493 665 684 836 873 906 917 2075 2089 2128 2155 2171", "to_the_nearest_spectators_Å": ["Si1–I(l) 3.70", "Si1–I(l) 3.71", "Si4–I(l) 3.75"], "structure_Å": "Si1 0.00 0.00 2.12; H2 0.51 1.41 2.24; H3 -1.49 0.06 2.29; Si4 0.80 -1.12 4.03; H5 0.03 -0.51 5.17; H6 2.25 -0.86 4.26; H7 0.54 -2.58 4.02; Si(s) 0.36 -0.48 -0.19; I(l) -1.78 -3.14 1.30; I(l) 3.49 0.69 1.05; I(l) 3.38 -3.16 2.23"}, "notes_on_the_results": {"doubts": ["SiH3SiH2*, with the layer, moves an atom of the slab by about 1.6 Å, so it doesn't simply lie on the face as that was cut."]}, "run_times": ["a search for a fragment's layers with the learned potential PET-MAD (102 atoms): 2,400 s on 16 vCPUs (AMD EPYC).", "anneals by molecular dynamics, and relaxations with a learned potential, and not DFT (91 atoms): 99 s on one shared H100.", "relaxations with a learned potential, and not DFT, 2 runs (91 to 98 atoms): 2 s each on one shared H100.", "rev-vdW-DF2 relaxation of a slab in our DFT code, 9 runs (91 to 98 atoms): 82 to 215 s each on 16 vCPUs (AMD EPYC, Intel Xeon).", "rev-vdW-DF2 single point on a slab in our DFT code, with a search for lower electronic states, 4 runs (91 to 98 atoms): 32 to 712 s each on 16 vCPUs (AMD EPYC, Intel Xeon).", "a search for a fragment's poses with the learned potential PET-MAD (91 atoms): 142 s on 16 vCPUs (AMD EPYC).", "a search for a fragment's poses among spectators with the learned potential PET-MAD (98 atoms): 761 s on 16 vCPUs (Intel Xeon).", "r²SCAN+rVV10 single point on a slab in our DFT code, with a search for lower electronic states, 2 runs (91 to 98 atoms): 152 to 333 s each on 16 vCPUs (AMD EPYC, Intel Xeon).", "optB88-vdW single point on a slab in our DFT code, with a search for lower electronic states, 2 runs (91 to 98 atoms): 39 to 70 s each on 16 vCPUs (AMD EPYC).", "RPBE single point on a slab in our DFT code, with a search for lower electronic states, 2 runs (91 to 98 atoms): 45 to 124 s each on 16 vCPUs (AMD EPYC, Intel Xeon).", "rev-vdW-DF2 force constants of an adsorbate by finite differences in our DFT code, 2 runs (98 atoms): 346 to 401 s each on 16 vCPUs (Intel Xeon)."]}